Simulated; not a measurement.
{"formula": "TiCl4", "space_group": "P2_1/c", "property": "relaxed structure and ground state", "method": {"name": "PBE", "program": "dft", "in_general": "The crystal is relaxed with density functional theory in a plane-wave PAW code, using PBE, a GGA functional, with spin. DFT starts from a learned potential's guess (PET-MAD or PET-OMat) where that lies near the starting structure, and from the starting structure too where the guess goes far. A few collinear magnetic orders are tried wherever a moment survives, and the relaxation keeps the starting symmetry unless such an order lowers it. All this is at 0 K, for perfectly ordered crystals, without zero-point energy, spin–orbit coupling, a Hubbard U or long-range dispersion forces."}, "caution": "Some of these results are doubtful; see the notes after them.", "structure": {"cell": {"a": 10.992, "b": 7.124, "c": 10.98, "beta": 103.53}, "sites": [["Ti", "4e", 0.2489, 0.0705, 0.3505], ["Cl", "4e", 0.0871, 0.0669, 0.1912], ["Cl", "4e", 0.2009, 0.5687, 0.01], ["Cl", "4e", 0.3033, 0.1395, 0.9], ["Cl", "4e", 0.4045, 0.577, 0.8004]], "relaxed_in": "PBE", "starting_structure": "a measured one from the Crystallography Open Database", "before_relaxation": {"space_group": "P2_1/c", "cell": {"a": 9.67, "b": 6.474, "c": 9.682, "beta": 102.17}, "sites": [["Ti", "4e", 0.2491, 0.0767, 0.3667], ["Cl", "4e", 0.0686, 0.0749, 0.1911], ["Cl", "4e", 0.1932, 0.5797, 0.0447], ["Cl", "4e", 0.3102, 0.1077, 0.9235], ["Cl", "4e", 0.4228, 0.5833, 0.8043]]}}, "values": {"volume_Å3_per_atom": 41.8, "density_g_per_cm3": 1.51, "formation_energy_eV_per_atom": -1.661, "band_gap_eV": 3.49, "least_direct_gap_eV": 3.5, "magnetic_order": "none"}, "measured": ["Measured at 150 K: a = 9.670 Å, b = 6.474 Å, c = 9.682 Å and β = 102.17° (Dawson et al., Acta Crystallographica E, 2002; COD 2201249). The relaxed volume is 41.1% larger. In the measured cell, the relaxed fractional coordinates put the farthest atom 0.37 Å from its measured place."], "notes_on_the_results": {"notes": ["Relaxed TiCl₄: space group P2_1/c, 20 atoms in the primitive cell, 41.80 Å³ per atom, 1.51 g/cm³", "Neighbours: Ti has 4 Cl at 2.18 Å [TiCl₄ tetrahedron]. Cl1 has 1 Ti at 2.18 Å. Cl2 has 1 Ti at 2.18 Å. Cl3 has 1 Ti at 2.18 Å. Cl4 has 1 Ti at 2.18 Å.", "The strongest bonds, judged by their lengths, form separate TiCl₄ groups, and the shortest contact between those is Cl–Cl at 4.27 Å.", "DFT ends in this structure from a learned potential's guess, which lay near the starting structure.", "Formation energy: −1.661 eV per atom, from hcp Ti (space group P6_3/mmc) and Cl₂ molecules.", "Magnetism: no moments survive from a start with parallel spins.", "Band gap (PBE): 3.49 eV, indirect, from the zone-boundary point k = (0.5, 0, 0) to the zone-boundary point k = (0, 0.5, 0.5). The least direct gap is 3.50 eV, at a point near k = (0.03, 0.45, −0.04). Here k is in the reciprocal axes of the conventional cell."], "on_the_method": {"caveats": ["Its layers, chains or molecules are all but unbound in this functional, so its volume probably depends on where the relaxation stopped."]}}, "run_times": {"this_calculation": ["PBE single point (20 atoms, 18 k-points, spin-polarised): 11 s on 4 vCPUs (AMD EPYC).", "PBE relaxation, 3 runs (20 atoms): from 5 s (12 k-points, 2 steps) to 15 s (18 k-points, 13 steps) on 16 vCPUs (AMD EPYC), summing to 27 s.", "PBE single point with band energies, 3 runs (20 atoms, 12 k-points): from 7 s (bands at 23 k-points) to 21 s (bands at 51 k-points) on 16 vCPUs (AMD EPYC), summing to 36 s.", "Together these used 18 vCPU-minutes."]}}